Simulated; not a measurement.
{"title": "H* → H(g), at a surface Ga atom at the trench's edge on GaAs(001)-β2(2×4)", "sort": "desorption of a radical", "process": "epitaxy on GaAs from the vapour, or its doping, pretreatment or contamination", "equation": "H* → H(g)", "surface": "GaAs(001)-β2(2×4): two As dimers on top and one in a trench. It is clean but for the reacting site. The site is a threefold atom at the trench's edge and the dimer atom that it bears (Ga and As), of which the first bears H and the second nothing. The step takes place at the first of those two atoms. In the equation, * marks a group on the surface.", "series": [{"series": "desorption of a radical, as the reaction changes (crystal: GaAs; face: (001)-β2(2×4); cover of the other sites: none; other atom's group: nothing; at a surface Ga atom at the trench's edge)", "what_changes": "the reaction", "here": "H* → H(g)"}, {"series": "desorption of a radical, as the site changes (reaction: H* → H(g); crystal: GaAs; face: (001)-β2(2×4); cover of the other sites: none; other atom's group: nothing)", "what_changes": "the site", "here": "at a surface Ga atom at the trench's edge"}, {"series": "desorption of a radical, as the crystal changes (reaction: H* → H(g); face: (001)-β2(2×4); cover of the other sites: none; site: a threefold atom at the trench's edge and the dimer atom that it bears; other atom's group: nothing)", "what_changes": "the crystal", "here": "GaAs, at a surface Ga atom at the trench's edge"}], "method": {"slab": "The slab has 7 atomic layers, and was built at the bulk's r²SCAN+rVV10 lattice constants. Its lowest two layers are held, as is the underside's ending of H on three dangling bonds in four. The top's reconstruction and cover were chosen, and weren't tested against others. For this record DFT relaxed all but the 56 held atoms of the slab's 125 (Ga₄₄As₅₆H₂₅), in a periodic cell of 15.97 by 15.97 Å at 90° (2.55 nm²) that is 22.5 Å high.", "dft": "Plane-wave PAW DFT in our DFT code, with a cutoff of 510 eV (around which the plane waves fade out), the single k-point (0.25, 0.25), Gaussian smearing of 0.02 eV and a dipole correction. Each gas is one molecule in a box, at the same cutoff. Structures were converged on r²SCAN+rVV10's own forces, to 0.03 eV/Å unless a doubt says otherwise, by our optimiser, in which a learned potential only chooses the next point. Each energy is then a single point with a search for lower electronic states, magnetic ones included. The values in HSE06-D3(BJ), rev-vdW-DF2, RPBE and ωB97M-V are such single points on r²SCAN+rVV10's structures, and not those methods' own minima or saddles. RPBE has no dispersion term, so can put a state that dispersion binds, as it does a large adsorbed molecule, far too high.", "search": "Where a state's sites or forms were searched, that was done with the potential PET-MAD (PET-MAD-S 1.6, learned from r²SCAN without spin), with D3(BJ) added. DFT relaxed the lowest few, and its lowest is given, passing over any that were seen to have split or swapped atoms. A lower form may exist.", "warnings": "The optimiser's points go through the program's interface for dynamics, which can warn of a trajectory's energy whenever the search jumps to an unrelated structure. A real change of electronic state at a given structure shows against its single point, and is then listed as a doubt."}, "known_errors": ["Too few measurements were found to check this sort of step. Against the measured barrier to methyl's desorption from GaAs(001), whose face and coverage needn't be ours, r²SCAN+rVV10 was 0.37 eV too low (19% of its size). On the same structures the error was 0.26 eV (13%) in HSE06-D3(BJ), 0.36 eV (18%) in rev-vdW-DF2, 0.74 eV (38%) in RPBE.", "On our structures, mostly of non-metals, VASP's single points repeated 133 of r²SCAN+rVV10's barriers to 0.008 eV on average (1% of their mean size), and 159 reaction energies to 0.012 eV (1%). A finer k-mesh moved such values by under 0.01 eV on average (under 1%), and by 0.17 eV at most.", "Energies are electronic ones, extrapolated to no smearing, with no zero-point, thermal or entropy terms and no spin–orbit coupling. They hold for this slab and coverage, and the slab's size wasn't varied for this case."], "values": [{"quantity": "desorption energy", "definition": "The energy that it takes to break the Ga–H bond and carry the radical to the gas, with the surface relaxed before and after. No path between the two was calculated.", "eV": {"r²SCAN+rVV10": 1.84, "HSE06-D3(BJ)": 1.74, "rev-vdW-DF2": 1.81, "RPBE": 1.58}, "agreement": "The slab's 3 methods with dispersion agree on the sign, and span 0.10 eV, or 5% of r²SCAN+rVV10's value. RPBE, without dispersion, has the same sign as r²SCAN+rVV10."}], "states": {"about": "All of these are r²SCAN+rVV10's, unless a key names another method. An atom's number is its place in the cell, and a bonded neighbour is any atom within about 1.3 times the sum of the covalent radii, which at a saddle can be a mere contact. Bader's charges are left out where their basins were doubtful, and on a slab with covalent bonds between like atoms, where their signs can mislead. Löwdin's are on another scale, and are too positive by the electrons that their orbitals miss, as their mean shows. Atoms' moments are Hirshfeld's. A slab's gap and edges are those of the whole thin slab at its k-points, surface states and underside included, so they aren't the material's own. Those points omit Γ, so they can overstate even the slab's gap, and serve only to compare states. The dipole is the whole cell's, and is positive where its positive end is on top.", "each": [{"state": "the surface before", "formula": "Ga₄₄As₅₆H₂₅", "forms_relaxed_by_dft": 2, "bonded_neighbours_Å": {"Ga14": "H125 1.55, As31 2.46, As4 2.48, As27 2.50", "H125": "Ga14 1.55"}, "loewdin_charges_e": {"Ga14": 0.13, "H125": -0.07, "mean of all atoms": 0.03}, "moments_muB": {"cell": 1.0, "As4": 0.56}, "gap_eV": {"r²SCAN+rVV10": 0.4, "HSE06-D3(BJ)": 0.79}, "band_edges_from_the_vacuum_eV": {"r²SCAN+rVV10": {"highest_filled": -5.3, "lowest_empty": -4.9}, "HSE06-D3(BJ)": {"highest_filled": -5.49, "lowest_empty": -4.7}}, "dipole_e_Å": -0.78, "positions_Å": "As4 8.04 6.82 15.20; Ga14 10.15 6.13 14.09; As27 10.08 4.01 12.77; As31 10.15 7.96 12.44; H125 11.40 6.15 15.00"}, {"state": "the surface after", "formula": "Ga₄₄As₅₆H₂₄", "forms_relaxed_by_dft": 2, "bonded_neighbours_Å": {"Ga14": "As4 2.39, As31 2.41, As27 2.46"}, "loewdin_charges_e": {"Ga14": 0.23, "mean of all atoms": 0.03}, "gap_eV": {"r²SCAN+rVV10": 1.57, "HSE06-D3(BJ)": 2.01}, "band_edges_from_the_vacuum_eV": {"r²SCAN+rVV10": {"highest_filled": -5.35, "lowest_empty": -3.77}, "HSE06-D3(BJ)": {"highest_filled": -5.56, "lowest_empty": -3.55}}, "dipole_e_Å": -0.84, "positions_Å": "As4 8.02 6.72 15.61; Ga14 9.47 6.13 13.81; As27 10.08 3.98 12.78; As31 10.14 7.99 12.43"}, {"state": "H in the gas", "formula": "H", "bonded_neighbours_Å": {"H1": "none"}, "loewdin_charges_e": {"H1": 0.0, "mean of all atoms": 0.0}, "moments_muB": {"molecule": 1.0, "H1": 1.0}}]}, "run_times": ["relaxations with the learned potential PET-MAD and D3(BJ), 2 runs (124 to 125 atoms): 31 to 34 s each on 8 vCPUs (AMD EPYC, Intel Xeon).", "r²SCAN+rVV10 relaxation in our DFT code, with the learned potential PET-MAD choosing the steps, 4 runs (124 to 125 atoms): 63 to 1,383 s each on 16 vCPUs (AMD EPYC).", "r²SCAN+rVV10 single point in our DFT code, with a search for lower electronic states, 4 runs (124 to 125 atoms): 169 to 366 s each on 16 vCPUs (AMD EPYC, Intel Xeon).", "rev-vdW-DF2 single point in our DFT code, with a search for lower electronic states, 2 runs (124 to 125 atoms): 110 to 329 s each on 16 vCPUs (AMD EPYC).", "RPBE single point in our DFT code, with a search for lower electronic states, 2 runs (124 to 125 atoms): 95 to 177 s each on 16 vCPUs (AMD EPYC).", "HSE06-D3(BJ) single point in our DFT code, with a search for lower electronic states, 2 runs (124 to 125 atoms): 34 to 36 s each on one H100.", "ωB97M-V single point in our DFT code, with a search for lower electronic states (124 atoms): 90 s on one H200.", "r²SCAN+rVV10 relaxation of a molecule in our DFT code, with the learned potential PET-MAD choosing the steps (1 atoms): 35 s on 8 vCPUs (AMD EPYC).", "r²SCAN+rVV10 single point of a molecule in our DFT code, with a search for lower electronic states (1 atoms): 34 s on 8 vCPUs (AMD EPYC).", "rev-vdW-DF2 single point of a molecule in our DFT code, with a search for lower electronic states (1 atoms): 10 s on 8 vCPUs (AMD EPYC).", "RPBE single point of a molecule in our DFT code, with a search for lower electronic states (1 atoms): 7 s on 8 vCPUs (AMD EPYC).", "HSE06-D3(BJ) single point of a molecule in our DFT code, with a search for lower electronic states (1 atoms): 8 s on 8 vCPUs (AMD EPYC).", "ωB97M-V single point of a molecule in our DFT code, with a search for lower electronic states (1 atoms): 18 s on 8 vCPUs (AMD EPYC)."]}